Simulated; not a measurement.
{"formula": "TaNb2Si2", "space_group": "P4/mbm", "property": "optical response and colour of a metal", "method": {"name": "r²SCAN", "program": "dft", "known_error": "In our tests on 21 metals, its reflectance near 633 nm missed the measured one by 4 percentage points in the median, but by 19 to 28 in copper, TiN and AuAl₂, and in an earlier test by 38 in VN."}, "notes": ["The spectrum is that of independent particles, without local fields or spin–orbit coupling. The free electrons' damping isn't calculated, but taken as 0.1 eV. The transitions between bands are smeared by 0.1 eV, and their lifetimes, which would smooth peaks and dips, are left out.", "A reflectance is a flat surface's at normal incidence, and the colour is that of its mirror reflection in daylight. They and ε are means over polarisations. The film is free-standing and has that mean ε, and the sunlight is AM1.5G. The sphere is far smaller than the wavelength, and a value for a range is a mean over photon energy.", "The lowest plasmon is taken as the first energy at which ε₁ rises through zero with an ε₂ under 2, or under 5 if that zero is sharp. The strongest peak of energy loss can lie far higher. Over 8 eV ε₁ often grazes zero, so the plasmon can be many eV wide, and another zero could have counted. Its energy hasn't been tested against measurement."], "values": {"unscreened_plasma_energy_of_free_electrons_eV": 4.12, "least_unscreened_plasma_energy_over_polarisations_eV": 3.24, "polarisation_of_plasmon_and_onset": "across c", "lowest_plasmon_eV": 20.71, "interband_onset_eV": null, "reflectance_percent": {"450 nm": 46, "550 nm": 53, "633 nm": 56, "650 nm": 56}, "permittivity_at_633_nm": {"ε1": 0.3, "ε2": 23}, "interband_ε2": {"0.5 eV": 57, "0.75 eV": 39, "1 eV": 39, "1.25 eV": 29, "1.5 eV": 28, "2 eV": 23, "3 eV": 15, "5 eV": 11}, "colour_CIELAB": {"L*": 78, "a*": 1, "b*": 7, "C*": 7}, "sunlight_absorbed_by_an_opaque_piece_percent": 43, "daylight_through_a_10_nm_film_percent": 23, "width_of_hyperbolic_range_eV": 0.0, "absorption_of_a_small_sphere_in_water_um2_per_um3": {"400 to 700 nm": 14, "700 to 1350 nm": 4.7}, "mean_interband_ε2_from_800_to_2500_nm": 37}, "structure": {"cell": {"a": 6.711, "c": 3.499}, "sites": [["Ta", "2a", 0, 0, 0], ["Nb", "4h", 0.1721, 0.6721, 0.5], ["Si", "4g", 0.3726, 0.8726, 0]], "relaxed_in": "r²SCAN", "starting_structure": "a calculated one from the Alexandria database"}, "ground_state": {"method": "r²SCAN", "program": "dft", "energy_above_hull_meV_per_atom": 13, "magnetic_order": "none"}, "notes_on_the_results": {"notes": ["The free electrons' plasma energy is 4.12 eV (4.5 across c and 3.2 along c). The plasmon is given for light polarised across c, where the crystal conducts best. That polarisation's ε₁ first rises through zero at 1.31 eV, but with an ε₂ of 25 that is too damped to count as a plasmon. The lowest zero that is sharp, or has little loss, is the plasmon at 20.71 eV.", "Up to 8 eV, the mean ε₂ of the transitions between bands has a local peak of 13 at 7.2 eV. For light polarised across c, the ε₂ of the transitions between bands is already over 1 at 0.3 eV, the lowest energy that is looked at, so no onset is given. A clear window, in which it stays under 1 just above the plasmon, is looked for only where the plasmon lies under 5 eV.", "At 633 nm, by axis, ε is 0.52 + 24i across c and −0.15 + 23i along c.", "The absorption of a small sphere of it in water has no strong, clear peak between 0.5 and 5 eV, but rises to 45 μm² per μm³ by 5 eV. The sphere's plasmon needs ε₁ near −3.5 and a small ε₂.", "From 5.19 eV to 7.22 eV, ε₁ is negative for one polarisation and positive for another, and that is the widest of several such stretches. But to count as hyperbolic it has to be larger in size than ε₂ in both, and no such range is 0.05 eV wide. Within that stretch it comes nearest at 6.48 eV, where ε is 1.6 + 9.9i across c and −2.1 + 9.3i along c."]}, "run_times": {"this_property": ["r²SCAN single point with independent-particle optics (10 atoms, 400 k-points, 78 empty bands): 18 min on 4 vCPUs (AMD EPYC)."]}}